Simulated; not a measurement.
{"formula": "Ge3Te2Se", "space_group": "Pmmn", "property": "infrared spectrum", "method": {"name": "r²SCAN+rVV10, from the harmonic vibrations at Γ and the Born charges, with the response to a field in r²SCAN", "program": "dft", "known_error": "In our tests of r²SCAN on 200 measured infrared and Raman lines of 41 crystals, half of the frequencies were within 1.6% and nine in ten within 7%, soft ones worst, but no intensity was compared with a measurement."}, "notes": ["By symmetry, the optical modes are 6Ag + 2B1g + 4B2g + 6B3g, seen in Raman spectra alone; 5B1u + 5B2u + 3B3u, seen in infrared spectra alone; and 2Au, seen in neither.", "Only a few kinds of bond are examined in naming a mode's motion, so it may also stretch others.", "The lines are at their harmonic, transverse frequencies, and a negative one is imaginary. Stability away from Γ wasn't calculated. Intensities are areas, averaged over directions and for a mole of the formula as it's written. A relative one has the largest as 100, and is null where symmetry forbids the line. Brackets give the direction of the field that is absorbed. Only the main shares of the kinetic energy are given.", "The values leave out spin–orbit coupling."], "caution": "The crystal's structure or ground state is in some doubt; see the notes after the results.", "values": {"infrared_active_lines": 13, "strongest_line_cm-1": null}, "structure": {"origin_choice": 2, "cell": {"a": 4.131, "b": 12.363, "c": 5.924}, "sites": [["Ge", "2a", 0.25, 0.25, 0.2022], ["Ge", "4e", 0.25, 0.5897, 0.236], ["Te", "4e", 0.25, 0.5792, 0.7482], ["Se", "2a", 0.25, 0.25, 0.7727]], "relaxed_in": "r²SCAN+rVV10", "starting_structure": "a calculated one from the Alexandria database"}, "ground_state": {"method": "r²SCAN+rVV10", "program": "dft", "energy_above_hull_meV_per_atom": 67, "magnetic_order": "none"}, "notes_on_the_results": {"notes": ["In r²SCAN+rVV10 the gap is only 0.29 eV, under the 0.3 eV that we ask of an infrared spectrum. So the spectrum's numbers are only as calculated, and the instability is unsure too. None but the number of lines counts as a value.", "The mode at 100i cm⁻¹ would give the strongest line if its frequency were real. The second strongest line, at 96i cm⁻¹, is 97% as strong as the strongest, so a small error could make them change places.", "The Born charges, as means over directions and each element's atoms, are 7.97 for Ge, −8.32 for Te and −7.27 for Se. A line's dipole needn't follow from the mean Born charges, since their principal values run from 2.68 to 9.17 for Ge and from −9.02 to −3.80 for Se.", "An imaginary frequency means that in r²SCAN+rVV10 the crystal would distort along that vibration. Moving the atoms along the vibration at 100i cm⁻¹ would lower the space group to Pmn2_1.", "The remaining notes are on the crystal's structure and ground state.", "Another structure of this formula, one from OQMD in space group P3m1, lies 22 meV per atom below the crystal.", "In r²SCAN+rVV10, a gap as narrow as this crystal's is often half the real one, or less."]}, "run_times": {"this_property": ["r²SCAN+rVV10 finite-difference Γ-point phonons with their ground state (12 atoms, 150 k-points): 3.2 min on 16 vCPUs (Intel Xeon).", "r²SCAN DFPT permittivity and Born charges with their ground state (12 atoms, 150 k-points, 1,200-point k-mesh for the density and further k-points of its own for the field's response): 5.4 min on 16 vCPUs (AMD EPYC).", "Together these used 2.3 vCPU-hours."]}}